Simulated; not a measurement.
{"formula": "CsCdAsO4", "space_group": "P2_1/m", "property": "spin–orbit splittings at the band edges", "method": {"name": "r²SCAN with spin–orbit coupling", "program": "dft", "known_error": "In our tests on 11 semiconductors with no atom heavier than tellurium, r²SCAN's split-off energies were typically 5% under the measured ones (in Carrier and Wei, arXiv:cond-mat/0403409), while its gaps are usually too narrow, and its spin splittings have had only one test against measurement (Sakano et al., arXiv:1205.3005)."}, "notes": ["The bands, and so the gap, were made self-consistent with spin–orbit coupling, with no atom moved.", "The crystal has an inversion, which with time reversal keeps every level twofold, so no band's spins are split.", "Coordinates of k are in the reciprocal axes of the conventional cell.", "The remaining notes are on the crystal's structure and ground state.", "The gap in r²SCAN is typically 20 to 30% too narrow, by our tests."], "caution": "The crystal's structure or ground state is in some doubt; see the notes after the results.", "structure": {"cell": {"a": 5.693, "b": 5.955, "c": 7.877, "beta": 107.77}, "sites": [["Cs", "2e", 0.2063, 0.25, 0.4381], ["Cd", "2e", 0.2983, 0.25, 0.9652], ["As", "2e", 0.7503, 0.25, 0.8534], ["O", "2e", 0.9164, 0.25, 0.7087], ["O", "2e", 0.9547, 0.25, 0.0592], ["O", "4f", 0.4508, 0.5291, 0.1735]], "relaxed_in": "r²SCAN", "starting_structure": "a calculated one from the Alexandria database"}, "values": {"r²SCAN_gap_without_the_coupling_eV": 3.31, "r²SCAN_gap_with_the_coupling_eV": 3.31, "valence_top_at": "near k = (0, 0.25, 0.5)", "conduction_bottom_at": "Γ", "valence_spin_splitting_meV": 0, "valence_spin_splitting_coefficient_α_eV_Å": 0, "conduction_spin_splitting_meV": 0, "conduction_spin_splitting_coefficient_α_eV_Å": 0}, "ground_state": {"method": "r²SCAN", "program": "dft", "energy_above_hull_meV_per_atom": 23, "magnetic_order": "none"}, "notes_on_the_results": {"notes": ["Without the coupling, neither edge is a threefold level that lies clear of the other bands, so no split-off energy is given.", "The remaining notes are on the crystal's structure and ground state.", "The crystal lies 23 meV per atom above another structure of this formula, one built by analogy with a form of KCdAsO₄, in space group R-3."]}, "run_times": {"this_property": ["r²SCAN+SOC single point with band energies (14 atoms, 36 k-points, with a search for the band edges over many further k-points): 20 s on 16 vCPUs (Intel Xeon)."]}}